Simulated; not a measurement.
{"formula": "Na3AlS3", "space_group": "P2_1/c", "property": "surface energy and band edges", "of": {"face": "(1 0 0)", "termination": "S, with Na at 0.09 Å beneath it as cut"}, "method": {"name": "r²SCAN on a slab, with HSE06 for the band edges that are marked so", "program": "dft", "known_error": "In our tests on ten faces, ionisation energies were on average 0.4 eV off in HSE06 and 0.8 in r²SCAN, and up to 1.1 and 1.7 too low (MgO), and seven faces' affinities 0.3 and 0.4 eV off on average, and up to 0.9 and 1.2; the surface energy is untested."}, "notes": ["The band edges are the crystal's own, and leave out the face's states in the gap.", "The cut breaks 20.1 Na–S (2.76 to 3.53 Å) bonds per nm², for the two new faces together.", "The slab is bare and stoichiometric. A learned potential (PET-OMat) chose its cut and starting positions, from which r²SCAN relaxed it, with its middle held. A reconstruction may have been missed.", "The remaining notes are on the crystal's structure and ground state.", "The gap in r²SCAN is typically 20 to 30% too narrow, by our tests."], "structure": {"cell": {"a": 7.156, "b": 6.866, "c": 14.49, "beta": 119.14}, "sites": [["Na", "4e", 0.0678, 0.0347, 0.2904], ["Na", "4e", 0.2689, 0.5091, 0.6136], ["Na", "4e", 0.3035, 0.0093, 0.6002], ["Al", "4e", 0.3366, 0.6384, 0.4192], ["S", "4e", 0.0542, 0.7476, 0.9263], ["S", "4e", 0.3438, 0.7362, 0.2752], ["S", "4e", 0.3528, 0.1963, 0.9307]], "relaxed_in": "r²SCAN", "starting_structure": "a calculated one from the Materials Cloud three-dimensional crystals database, as copied in the data set Massive Atomic Diversity", "slab": {"atoms": 84, "thickness_A": 18.8, "surface_cell": {"a": 6.87, "b": 14.49, "gamma": 90.0}}}, "values": {"surface_energy_J_per_m2": 0.38, "ionisation_energy_eV": 5.43, "electron_affinity_eV": 1.6, "ionisation_energy_hse06_eV": 5.85, "electron_affinity_hse06_eV": 1.62, "gap_at_face_eV": 3.43, "filled_surface_states_above_valence_top_eV": 0.27, "empty_surface_states_below_conduction_bottom_eV": 0.13, "tensile_surface_stress_averaged_over_directions_N_per_m": 0.1, "outer_atoms_move_out_from_slab_middle_A": {"S": -0.04}}, "ground_state": {"method": "r²SCAN", "program": "dft", "energy_above_hull_meV_per_atom": 0, "magnetic_order": "none"}, "run_times": {"this_property": ["The learned potential PET-OMat, first guess at the structure, which DFT may not use (28 atoms): 11 s on 4 vCPUs (AMD EPYC).", "The learned potential PET-OMat, screening and relaxations of candidate slabs, 3 runs (at most 128 atoms): from 54 s (1 face) to 14 min (13 faces) on 16 vCPUs (AMD EPYC), summing to 18 min.", "r²SCAN relaxation in a fixed cell, 8 runs (cell with vacuum): from 17 s (28 atoms, 9 k-points, 5 steps) to 52 s (56 atoms, 6 k-points, 9 steps) on 16 vCPUs (AMD EPYC), summing to 4.9 min.", "r²SCAN single point, 7 runs (cell with vacuum): from 16 s (56 atoms, 6 k-points) to 39 s (84 atoms, 6 k-points) on 16 vCPUs (AMD EPYC), summing to 3.0 min.", "r²SCAN single point, 8 runs: from 18 s (28 atoms, 18 k-points) to 44 s (56 atoms, 2 k-points, cell with vacuum) on 4 vCPUs (AMD EPYC), summing to 4.2 min.", "r²SCAN single point with band energies, 4 runs (cell with vacuum): from 43 s (56 atoms, 9 k-points, bands at 16 k-points) to 83 s (84 atoms, 6 k-points, bands at 14 k-points) on 16 vCPUs (AMD EPYC), summing to 4.2 min.", "r²SCAN single point with band energies, 2 runs (28 atoms, bands at 1 k-point): 13 s (8 k-points) and 15 s (12 k-points) on 4 vCPUs (AMD EPYC).", "HSE06 single point with band energies (28 atoms, 8 k-points, bands at 3 k-points): 22 s on 16 vCPUs (AMD EPYC).", "HSE06 single point, 4 runs (cell with vacuum): from 28 s (28 atoms, 4 k-points) to 52 s (56 atoms, 2 k-points) on 16 vCPUs (AMD EPYC), summing to 2.9 min.", "Together these used 9.2 vCPU-hours.", "These runs were for 4 cuts of its faces together."]}}